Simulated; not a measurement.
{"series": "Fe adatoms on bare faces of compounds and semiconductors", "what_changes": "the substrate", "about": "These values are gathered from the members' own records, and the series may have further members that aren't given here. A pair of members is compared in the methods that have both. The methods disagree on it if two put it in opposite orders, each by more than any stated margin, and it's otherwise too close to tell if one is within that margin. Signs are counted likewise. A percentage is null where the mean size is within the margin. Agreement between methods doesn't show that they're right.", "quantities": [{"quantity": "adsorption energy, in eV", "methods_and_checks": ["Plane-wave PAW in the DFT code. Sites and paths were searched on a learned potential that was corrected to each member's first method, and were converged in every semilocal one, while any hybrid's values are single points. An adsorption energy is from the clean slab and the free atom, and is negative where the atom binds. Against 26 measured adsorption energies of metal atoms, nearly all on metals, r²SCAN+rVV10's median error is 26% (0.53 eV; always guessing the measured median gives 15%), and it binds too strongly in 21. That misses our mark of 10%."], "members": [{"member": "bare AlN(10-10)", "r²SCAN+rVV10": -2.726, "rev-vdW-DF2": -2.538, "PBEsol": -2.959, "HSE06+D3(BJ)": -2.46}, {"member": "bare C54-TiSi₂(001)", "note": "Its own record lists a doubt, and the adatom is only metastable on the surface. A rearranged structure has an adsorption energy of -6.00 eV in r²SCAN+rVV10.", "r²SCAN+rVV10": -4.955, "rev-vdW-DF2": -4.023, "RPBE": -4.336}, {"member": "bare CoSi₂(111), ending in a Si–Co–Si trilayer", "r²SCAN+rVV10": -5.553, "rev-vdW-DF2": -5.397, "RPBE": -4.829}, {"member": "bare GaAs(110)", "note": "Its own record lists a doubt, and the adatom is only metastable on the surface.", "r²SCAN+rVV10": -2.796, "rev-vdW-DF2": -2.898, "PBEsol": -3.51, "HSE06+D3(BJ)": -1.957}, {"member": "bare GaN(10-10)", "note": "Its own record lists a doubt, and the adatom is only metastable on the surface. A rearranged structure has an adsorption energy of -3.82 eV in r²SCAN+rVV10.", "r²SCAN+rVV10": -2.874, "rev-vdW-DF2": -2.643, "PBEsol": -2.845, "HSE06+D3(BJ)": -2.544}, {"member": "bare Ge(100), with buckled dimers (p(2×2))", "note": "Its own record lists a doubt, and the adatom is only metastable on the surface. A rearranged structure has an adsorption energy of -4.16 eV in r²SCAN+rVV10.", "r²SCAN+rVV10": -3.317, "rev-vdW-DF2": -3.752, "PBEsol": -4.444}, {"member": "bare InAs(110)", "note": "Its own record lists a doubt, and the adatom is only metastable on the surface. A rearranged structure has an adsorption energy of -3.38 eV in r²SCAN+rVV10.", "r²SCAN+rVV10": -2.598, "rev-vdW-DF2": -2.669, "PBEsol": -3.108, "HSE06+D3(BJ)": -2.039}, {"member": "bare InP(110)", "note": "Its own record lists a doubt, and the adatom is only metastable on the surface. A rearranged structure has an adsorption energy of -3.67 eV in r²SCAN+rVV10.", "r²SCAN+rVV10": -2.749, "rev-vdW-DF2": -2.977, "PBEsol": -3.571, "HSE06+D3(BJ)": -2.009}, {"member": "bare MgO(100)", "r²SCAN+rVV10": -1.708, "rev-vdW-DF2": -1.443, "PBEsol": -1.671, "HSE06+D3(BJ)": -1.441}, {"member": "bare NiAl(110)", "r²SCAN+rVV10": -3.549, "rev-vdW-DF2": -3.436, "RPBE": -2.882}, {"member": "bare NiSi(010), in the setting Pnma, whose b is the shortest axis", "note": "Its own record lists a doubt.", "r²SCAN+rVV10": -4.725, "rev-vdW-DF2": -4.938, "RPBE": -4.229}, {"member": "bare RuAl(110)", "note": "Its own record lists a doubt.", "rev-vdW-DF2": -4.214, "r²SCAN+rVV10": -4.162, "RPBE": -3.569}, {"member": "bare Si(100), with buckled dimers (p(2×2))", "note": "Its own record lists a doubt, and the adatom is only metastable on the surface. A rearranged structure has an adsorption energy of -4.87 eV in r²SCAN+rVV10.", "r²SCAN+rVV10": -3.599, "rev-vdW-DF2": -3.911, "PBEsol": -4.849, "HSE06+D3(BJ)": -2.07}, {"member": "bare TaC(100)", "r²SCAN+rVV10": -3.173, "rev-vdW-DF2": -3.268, "RPBE": -2.611}, {"member": "bare TiC(100)", "r²SCAN+rVV10": -3.02, "rev-vdW-DF2": -3.31, "RPBE": -2.596}, {"member": "bare TiN(100)", "note": "Its own record lists a doubt.", "r²SCAN+rVV10": -2.576, "rev-vdW-DF2": -2.546, "RPBE": -1.845}, {"member": "bare TiN(111), ending in Ti", "note": "Its own record lists a doubt.", "rev-vdW-DF2": -4.303, "r²SCAN+rVV10": -3.943, "RPBE": -3.622}, {"member": "bare WC(0001), ending in W", "r²SCAN+rVV10": -4.309, "rev-vdW-DF2": -4.349, "RPBE": -3.71}, {"member": "bare ZrN(100)", "note": "Its own record lists a doubt.", "r²SCAN+rVV10": -3.105, "rev-vdW-DF2": -2.994, "RPBE": -2.345}, {"member": "bare anatase TiO₂(101)", "note": "Its own record lists a doubt, and the adatom is only metastable on the surface. A rearranged structure has an adsorption energy of -3.59 eV in r²SCAN+rVV10.", "r²SCAN+rVV10": -3.301, "rev-vdW-DF2": -3.147, "PBEsol": -3.704, "HSE06+D3(BJ)": -2.342}, {"member": "bare monoclinic HfO₂(-111)", "note": "Its own record lists a doubt, and the adatom is only metastable on the surface.", "r²SCAN+rVV10": -2.23, "rev-vdW-DF2": -2.281, "PBEsol": -2.876, "HSE06+D3(BJ)": -1.818}, {"member": "bare monoclinic ZrO₂(-111)", "note": "Its own record lists a doubt, and the adatom is only metastable on the surface.", "r²SCAN+rVV10": -2.182, "PBEsol": -3.051, "HSE06+D3(BJ)": -1.819}, {"member": "bare tetragonal W₂N(001), of the β-Mo₂N type", "note": "Its own record lists a doubt, and the adatom is only metastable on the surface. A rearranged structure has an adsorption energy of -4.92 eV in rev-vdW-DF2.", "rev-vdW-DF2": -4.285, "r²SCAN+rVV10": -4.295, "RPBE": -3.548}, {"member": "bare wurtzite ZnO(10-10)", "note": "Its own record lists a doubt, and the adatom is only metastable on the surface. A rearranged structure has an adsorption energy of -3.43 eV in r²SCAN+rVV10.", "r²SCAN+rVV10": -2.719, "rev-vdW-DF2": -2.645, "PBEsol": -3.022, "HSE06+D3(BJ)": -2.262}, {"member": "bare α-quartz SiO₂(0001), closed by siloxane bridges", "note": "Its own record lists a doubt.", "r²SCAN+rVV10": -0.277, "rev-vdW-DF2": -0.194, "PBEsol": -0.161, "HSE06+D3(BJ)": -0.153}, {"member": "bare β-Si₃N₄(0001)", "r²SCAN+rVV10": -4.831, "rev-vdW-DF2": -4.609, "PBEsol": -5.148, "HSE06+D3(BJ)": -4.364}], "agreement": {"margin": 0.02, "all methods": {"on_each_member's_sign": {"agree": 26, "disagree": 0}, "on_each_pair's_order": {"agree": 268, "disagree": 41, "too_close_to_tell": 4}}, "rev-vdW-DF2 against r²SCAN+rVV10": {"on_each_member's_sign": {"agree": 25, "disagree": 0}, "on_each_pair's_order": {"agree": 274, "disagree": 19, "too_close_to_tell": 7}, "mean_difference": 0.0128, "mean_absolute_difference_as_percent_of_the_mean_size": 5.8, "mean_absolute_difference_in_changes_between_members_as_percent_of_their_mean_size": 22.8}, "PBEsol against r²SCAN+rVV10": {"on_each_member's_sign": {"agree": 14, "disagree": 0}, "on_each_pair's_order": {"agree": 76, "disagree": 13, "too_close_to_tell": 2}, "mean_difference": -0.501, "mean_absolute_difference_as_percent_of_the_mean_size": 19.5, "mean_absolute_difference_in_changes_between_members_as_percent_of_their_mean_size": 46.2}, "HSE06+D3(BJ) against r²SCAN+rVV10": {"on_each_member's_sign": {"agree": 13, "disagree": 0}, "on_each_pair's_order": {"agree": 63, "disagree": 13, "too_close_to_tell": 2}, "mean_difference": 0.562, "mean_absolute_difference_as_percent_of_the_mean_size": 21.1, "mean_absolute_difference_in_changes_between_members_as_percent_of_their_mean_size": 36.4}, "RPBE against r²SCAN+rVV10": {"on_each_member's_sign": {"agree": 12, "disagree": 0}, "on_each_pair's_order": {"agree": 60, "disagree": 4, "too_close_to_tell": 2}, "mean_difference": 0.604, "mean_absolute_difference_as_percent_of_the_mean_size": 15.3, "mean_absolute_difference_in_changes_between_members_as_percent_of_their_mean_size": 15.0}}}, {"quantity": "barrier for hopping, in the easiest direction, in eV", "methods_and_checks": ["Plane-wave PAW in the DFT code. Sites and paths were searched on a learned potential that was corrected to each member's first method, and were converged in every semilocal one, while any hybrid's values are single points. A barrier for hopping is the highest saddle on the lowest route that was found from the adatom's lowest site to a copy of it, less that site's energy. On flat faces, mostly of metals, r²SCAN+rVV10's barriers have a median error of 26% against 87 measurements, which misses our mark of 20%. Only 9 of them weren't on metals."], "members": [{"member": "bare CoSi₂(111), ending in a Si–Co–Si trilayer", "r²SCAN+rVV10": 1.748, "rev-vdW-DF2": 1.731, "RPBE": 1.698}, {"member": "bare GaAs(110)", "note": "Its own record lists a doubt, and the adatom is only metastable on the surface.", "r²SCAN+rVV10": 0.494, "rev-vdW-DF2": 0.555, "PBEsol": 0.615, "HSE06": 0.36}, {"member": "bare GaN(10-10)", "note": "Its own record lists a doubt, and the adatom is only metastable on the surface. A rearranged structure has an adsorption energy of -3.82 eV in r²SCAN+rVV10.", "r²SCAN+rVV10": 0.417, "rev-vdW-DF2": 0.288, "PBEsol": 0.269, "HSE06": 0.551}, {"member": "bare MgO(100)", "r²SCAN+rVV10": 0.838, "rev-vdW-DF2": 0.724, "PBEsol": 0.708, "HSE06": 0.839}, {"member": "bare NiAl(110)", "r²SCAN+rVV10": 0.466, "rev-vdW-DF2": 0.479, "RPBE": 0.399}, {"member": "bare NiSi(010), in the setting Pnma, whose b is the shortest axis", "note": "Its own record lists a doubt.", "r²SCAN+rVV10": 1.015, "rev-vdW-DF2": 1.278, "RPBE": 1.049}, {"member": "bare RuAl(110)", "note": "Its own record lists a doubt.", "rev-vdW-DF2": 0.843, "r²SCAN+rVV10": 0.799, "RPBE": 0.75}, {"member": "bare TaC(100)", "r²SCAN+rVV10": 0.455, "rev-vdW-DF2": 0.269, "RPBE": 0.32}, {"member": "bare TiC(100)", "r²SCAN+rVV10": 0.19, "rev-vdW-DF2": 0.284, "RPBE": 0.25}, {"member": "bare TiN(100)", "note": "Its own record lists a doubt.", "r²SCAN+rVV10": 0.591, "rev-vdW-DF2": 0.353, "RPBE": 0.409}, {"member": "bare TiN(111), ending in Ti", "note": "Its own record lists a doubt.", "rev-vdW-DF2": 0.153, "r²SCAN+rVV10": 0.13, "RPBE": 0.131}, {"member": "bare WC(0001), ending in W", "r²SCAN+rVV10": 0.278, "rev-vdW-DF2": 0.328, "RPBE": 0.27}, {"member": "bare ZrN(100)", "note": "Its own record lists a doubt.", "r²SCAN+rVV10": 1.011, "rev-vdW-DF2": 0.873, "RPBE": 0.778}, {"member": "bare monoclinic ZrO₂(-111)", "note": "Its own record lists a doubt, and the adatom is only metastable on the surface.", "r²SCAN+rVV10": 0.834, "PBEsol": 1.42, "HSE06": 0.936}, {"member": "bare tetragonal W₂N(001), of the β-Mo₂N type", "note": "Its own record lists a doubt, and the adatom is only metastable on the surface. A rearranged structure has an adsorption energy of -4.92 eV in rev-vdW-DF2.", "rev-vdW-DF2": 0.974, "r²SCAN+rVV10": 1.049, "RPBE": 0.915}, {"member": "bare wurtzite ZnO(10-10)", "note": "Its own record lists a doubt, and the adatom is only metastable on the surface. A rearranged structure has an adsorption energy of -3.43 eV in r²SCAN+rVV10.", "r²SCAN+rVV10": 0.188, "rev-vdW-DF2": 0.278, "PBEsol": 0.489, "HSE06": 0.071}, {"member": "bare α-quartz SiO₂(0001), closed by siloxane bridges", "note": "Its own record lists a doubt.", "r²SCAN+rVV10": 0.134, "rev-vdW-DF2": 0.066, "PBEsol": 0.111}, {"member": "bare β-Si₃N₄(0001)", "r²SCAN+rVV10": 1.677, "rev-vdW-DF2": 1.698, "PBEsol": 1.699, "HSE06": 1.513}], "agreement": {"margin": 0.02, "all methods": {"on_each_member's_sign": {"agree": 18, "disagree": 0}, "on_each_pair's_order": {"agree": 124, "disagree": 8, "too_close_to_tell": 10}}, "rev-vdW-DF2 against r²SCAN+rVV10": {"on_each_member's_sign": {"agree": 17, "disagree": 0}, "on_each_pair's_order": {"agree": 121, "disagree": 6, "too_close_to_tell": 9}, "mean_difference": -0.018, "mean_absolute_difference_as_percent_of_the_mean_size": 14.1, "mean_absolute_difference_in_changes_between_members_as_percent_of_their_mean_size": 25.0}, "RPBE against r²SCAN+rVV10": {"on_each_member's_sign": {"agree": 11, "disagree": 0}, "on_each_pair's_order": {"agree": 50, "disagree": 1, "too_close_to_tell": 4}, "mean_difference": -0.0694, "mean_absolute_difference_as_percent_of_the_mean_size": 12.3, "mean_absolute_difference_in_changes_between_members_as_percent_of_their_mean_size": 19.8}, "PBEsol against r²SCAN+rVV10": {"on_each_member's_sign": {"agree": 7, "disagree": 0}, "on_each_pair's_order": {"agree": 19, "disagree": 1, "too_close_to_tell": 1}, "mean_difference": 0.104, "mean_absolute_difference_as_percent_of_the_mean_size": 29.0, "mean_absolute_difference_in_changes_between_members_as_percent_of_their_mean_size": 50.6}, "HSE06 against r²SCAN+rVV10": {"on_each_member's_sign": {"agree": 6, "disagree": 0}, "on_each_pair's_order": {"agree": 13, "disagree": 1, "too_close_to_tell": 1}, "mean_difference": -0.0297, "mean_absolute_difference_as_percent_of_the_mean_size": 14.7, "mean_absolute_difference_in_changes_between_members_as_percent_of_their_mean_size": 25.6}}}, {"quantity": "barrier for hopping, in any other direction, in eV", "methods_and_checks": ["Plane-wave PAW in the DFT code. Sites and paths were searched on a learned potential that was corrected to each member's first method, and were converged in every semilocal one, while any hybrid's values are single points. A barrier for hopping is the highest saddle on the lowest route that was found from the adatom's lowest site to a copy of it, less that site's energy. On flat faces, mostly of metals, r²SCAN+rVV10's barriers have a median error of 26% against 87 measurements, which misses our mark of 20%. Only 9 of them weren't on metals."], "members": [{"member": "bare GaAs(110)", "note": "Its own record lists a doubt, and the adatom is only metastable on the surface.", "r²SCAN+rVV10": 0.934, "HSE06": 1.126}, {"member": "bare GaN(10-10)", "note": "Its own record lists a doubt, and the adatom is only metastable on the surface. A rearranged structure has an adsorption energy of -3.82 eV in r²SCAN+rVV10.", "r²SCAN+rVV10": 1.444, "rev-vdW-DF2": 1.312, "PBEsol": 1.36, "HSE06": 1.639}, {"member": "bare NiAl(110)", "r²SCAN+rVV10": 0.594, "rev-vdW-DF2": 0.495, "RPBE": 0.437}, {"member": "bare NiSi(010), in the setting Pnma, whose b is the shortest axis", "note": "Its own record lists a doubt.", "r²SCAN+rVV10": 1.7, "rev-vdW-DF2": 1.93, "RPBE": 1.748}, {"member": "bare monoclinic ZrO₂(-111)", "note": "Its own record lists a doubt, and the adatom is only metastable on the surface.", "r²SCAN+rVV10": 0.843, "PBEsol": 1.573, "HSE06": 0.984}, {"member": "bare wurtzite ZnO(10-10)", "note": "Its own record lists a doubt, and the adatom is only metastable on the surface. A rearranged structure has an adsorption energy of -3.43 eV in r²SCAN+rVV10.", "r²SCAN+rVV10": 1.498, "rev-vdW-DF2": 1.509, "PBEsol": 1.785, "HSE06": 1.47}, {"member": "bare α-quartz SiO₂(0001), closed by siloxane bridges", "note": "Its own record lists a doubt.", "r²SCAN+rVV10": 0.145, "rev-vdW-DF2": 0.074, "PBEsol": 0.117}], "agreement": {"margin": 0.02, "all methods": {"on_each_member's_sign": {"agree": 7, "disagree": 0}, "on_each_pair's_order": {"agree": 14, "disagree": 2}}, "rev-vdW-DF2 against r²SCAN+rVV10": {"on_each_member's_sign": {"agree": 5, "disagree": 0}, "on_each_pair's_order": {"agree": 10, "disagree": 0}, "mean_difference": -0.0122, "mean_absolute_difference_as_percent_of_the_mean_size": 10.1, "mean_absolute_difference_in_changes_between_members_as_percent_of_their_mean_size": 20.8}, "HSE06 against r²SCAN+rVV10": {"on_each_member's_sign": {"agree": 4, "disagree": 0}, "on_each_pair's_order": {"agree": 5, "disagree": 1}, "mean_difference": 0.125, "mean_absolute_difference_as_percent_of_the_mean_size": 11.8, "mean_absolute_difference_in_changes_between_members_as_percent_of_their_mean_size": 29.1}, "PBEsol against r²SCAN+rVV10": {"on_each_member's_sign": {"agree": 4, "disagree": 0}, "on_each_pair's_order": {"agree": 5, "disagree": 1}, "mean_difference": 0.226, "mean_absolute_difference_as_percent_of_the_mean_size": 28.7, "mean_absolute_difference_in_changes_between_members_as_percent_of_their_mean_size": 59.2}, "RPBE against r²SCAN+rVV10": {"on_each_member's_sign": {"agree": 2, "disagree": 0}, "on_each_pair's_order": {"agree": 1, "disagree": 0}, "mean_difference": -0.0545, "mean_absolute_difference_as_percent_of_the_mean_size": 8.9, "mean_absolute_difference_in_changes_between_members_as_percent_of_their_mean_size": 18.5}}}]}